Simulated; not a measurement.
{"formula": "LuRhO3", "space_group": "Pnma", "property": "refractive index and optical absorption", "method": {"name": "r²SCAN by independent particles, moved to HSE06's gap, without excitons, local fields, phonons or spin–orbit coupling", "program": "dft"}, "notes": ["r²SCAN puts lutetium's filled 4f level too high, so it may form the valence top here or mix into it, where a real crystal's doesn't.", "If this gap lies between the filled and the empty d levels of Rh, excitations within that shell can absorb light far below it.", "The onsets share the error of HSE06's gap. In our tests on 13 compounds of Ru, Rh or Os without moments, to which it gave under 2.3 eV, HSE06's gap was always wider than the measured one, by 0.35 eV on average.", "The remaining notes are on the crystal's structure and ground state.", "In our tests on compounds of Rh, Ir, Pd, Pt or Au with oxygen or a halogen, the gap in r²SCAN was typically 30 to 50% narrower than HSE06's, which may itself be too wide."], "caution": "Some of these results are doubtful; see the notes after them.", "structure": {"cell": {"a": 5.687, "b": 7.514, "c": 5.176}, "sites": [["Lu", "4c", 0.0846, 0.25, 0.4688], ["Rh", "4a", 0, 0, 0], ["O", "4c", 0.4426, 0.25, 0.6414], ["O", "8d", 0.1883, 0.5655, 0.6754]], "relaxed_in": "r²SCAN", "starting_structure": "a calculated one from the Materials Project"}, "values": {"refractive_index_at_long_wavelengths": 2.58, "electronic_permittivity": 6.65, "refractive_index_at_589_nm": 2.77, "refractive_index_at_589_nm_by_polarisation": {"along a": 2.85, "along b": 2.68, "along c": 2.77}, "birefringence_at_long_wavelengths": 0.126, "birefringence_at_589_nm": 0.173, "abbe_number": 9.2, "onset_of_direct_absorption_at_1_per_μm_eV": 2.95, "onset_above_band_gap_eV": 0.17, "onset_of_direct_absorption_at_10_per_μm_eV": 3.22, "direct_absorption_at_589_nm_per_μm": 0, "efficiency_of_an_ideal_solar_cell_0.5_μm_thick_by_direct_absorption_percent": 5.0}, "ground_state": {"method": "r²SCAN", "program": "dft", "energy_above_hull_meV_per_atom": 0, "magnetic_order": "none"}, "notes_on_the_results": {"notes": ["The shift to HSE06's gap, of 1.42 eV, is probably set by d or f levels. It would then be false for the other transitions, and this spectrum far from the real one.", "Every transition is moved up by 1.42 eV, which makes the least direct gap 2.80 eV, as in HSE06. That is also its band gap, to within 0.02 eV.", "The transition across r²SCAN's least direct gap, at Γ, is forbidden or nearly so: its Kane energy 2|p|²/m is under 0.01 eV. No transition at that point up to 3.0 eV higher has a mean Kane energy of 1 eV.", "The polarisations' onsets lie close together: their spread, from where one reaches 1 per μm to where all do, is 0.03 eV.", "Up to 10 eV, the mean ε₂, smoothed, has peaks of 11 at 3.7 eV and 5.9 at 8.0 eV.", "Sunlight (AM1.5G) offers 3.2 mA/cm² above the band gap of 2.78 eV, of which a film 500 nm thick on a mirror, with no reflection at its front, absorbs 2.2. With only the radiative loss of a perfect absorber with that gap, a film's efficiency would be 5.0%. That is as uncertain as the absorption near the edge.", "The shift exceeds the gap that it corrects, so the strength of the absorption near the edge is uncertain."], "on_the_method": {"known_error": "In our test on pyrite, in which so large a shift was set by d levels, this method put the edge of absorption over 1 eV too high."}}, "run_times": {"this_property": ["HSE06 single point with band energies (20 atoms, 90 k-points, bands at 8 k-points): 63 s on 16 vCPUs (AMD EPYC).", "r²SCAN single point with independent-particle optics, 2 runs (20 atoms, 72 k-points): 30 s (1 k-point for the optics, 65 empty bands) and 11 min (92 empty bands) on 4 vCPUs (AMD EPYC).", "Together these used 64 vCPU-minutes."]}}